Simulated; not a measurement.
{"formula": "Y7Cu2Te2", "space_group": "Imm2", "property": "electric field gradients and quadrupole couplings", "method": {"name": "r²SCAN", "program": "dft", "known_error": "In our tests on 74 crystals, none a known magnet or with a U, 83 quadrupole couplings lay typically 10% from the measured ones, but small ones can be far off, and in four salts with nearly degenerate d orbitals Fe's Mössbauer splittings were mostly 1.6 to 3 times too large."}, "notes": ["The gradients are for atoms at rest. Vzz is the tensor's principal value of largest size. A coupling is the size of eQVzz/h, for the isotope's tabulated quadrupole moment Q (Stone, IAEA, INDC(NDS)-0833, 2021). A site's number counts its element's sites in the structure's order.", "Spin–orbit coupling is left out, which can move the gradients at and beside Te. In our tests it moved some heavy elements' by next to nothing, and Bi's in Bi₂Se₃ by over half."], "caution": "The crystal's structure or ground state is in some doubt; see the notes after the results.", "structure": {"cell": {"a": 3.96, "b": 15.581, "c": 9.731}, "sites": [["Y", "2a", 0, 0, 0], ["Y", "4d", 0, 0.1271, 0.4163], ["Y", "4d", 0, 0.3135, 0.6163], ["Y", "4d", 0, 0.3563, 0.2631], ["Cu", "4d", 0, 0.2394, 0.9222], ["Te", "2a", 0, 0, 0.6651], ["Te", "2b", 0, 0.5, 0.7603]], "relaxed_in": "r²SCAN", "starting_structure": "a calculated one, made by putting other elements into a structure from the Materials Project or the Crystallography Open Database and relaxing it with the learned potential PET-OMat"}, "values": {"sites": {"Y1": {"Vzz_1e21_V_per_m2": 5.04, "asymmetry": 0.38}, "Y2": {"Vzz_1e21_V_per_m2": -4.23, "asymmetry": 0.63}, "Y3": {"Vzz_1e21_V_per_m2": 4.59, "asymmetry": 0.67}, "Y4": {"Vzz_1e21_V_per_m2": -2.0, "asymmetry": 0.56}, "Cu": {"Vzz_1e21_V_per_m2": 2.97, "asymmetry": 0.48, "Vzz_axis": "along a", "isotope": "63Cu", "quadrupole_coupling_size_MHz": 15.8, "highest_NQR_line_MHz": 8.19}, "Te1": {"Vzz_1e21_V_per_m2": -9.92, "asymmetry": 0.11}, "Te2": {"Vzz_1e21_V_per_m2": -5.43, "asymmetry": 0.58}}}, "ground_state": {"method": "r²SCAN", "program": "dft", "energy_above_hull_meV_per_atom": 0, "magnetic_order": "antiferromagnetic", "kind_of_order_is_decided_in_this_method": false}, "notes_on_the_results": {"notes": ["By Löwdin's projections, Cu's d orbitals hold 9.66 electrons, and dxy + dx²−y² − (dxz + dyz)/2 − dz² is +0.02, with z along the axis of Vzz. These counts move charge from anions to cations, so they compare only between sites with like neighbours, and to about 0.03 electron. A positive imbalance makes Vzz more positive, but uneven p orbitals, which aren't counted, often outweigh it.", "At Y1, Y2, Y3, Y4, Te1 and Te2, a coarser mesh of k-points may change the gradient by up to a quarter, or by 0.04 × 10²¹ V/m² where it is small.", "The gradients are those of the magnetic state, whose order, uneven filling of the orbitals or slight distortion can give a site a gradient or an asymmetry that the structure's symmetry forbids. Where it makes a site's atoms differ, the largest is given. Vzz runs from +2.66 to +2.97 at Cu, from +4.29 to +4.59 at Y3 and from −2.00 to −1.88 at Y4. An NQR line leaves out the hyperfine field of that order, which would split it.", "The remaining notes are on the crystal's structure and ground state.", "The magnetic order is undecided, since the lowest states are too close to rank with confidence. DFT often gives a metal weak moments that the real one lacks, so this one's may not be real.", "In its magnetic order, a distortion shifts atoms by up to 0.01 Å, which is averaged out in the structure that is given."]}, "run_times": {"this_property": ["r²SCAN single point with electric field gradients, 2 runs (22 atoms, spin-polarised): 18 min (225 k-points) and 33 min (400 k-points) on 16 vCPUs (AMD EPYC).", "r²SCAN single point (22 atoms, 192 k-points, spin-polarised): 15 min on 16 vCPUs (AMD EPYC).", "Together these used 17 vCPU-hours."]}}